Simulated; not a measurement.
{"formula": "HgGeSe", "space_group": "P3m1", "property": "dielectric response", "method": {"name": "r²SCAN perturbation theory for the field, and r²SCAN+rVV10 finite displacements for the vibrations, at 0 K", "program": "dft", "known_error": "In our tests against measurements, in r²SCAN, electronic permittivities of main-group and closed-shell compounds were typically 4% too high (65 crystals), and static ones under 20 were 4% off (85, mostly measured at room temperature)."}, "notes": ["The indices and the reflectance, at normal incidence, hold well below the gap and above the vibrations, and the polarisability is by Clausius and Mossotti's relation. A single permittivity is a mean over directions, and the single index and the reflectance follow from the mean electronic permittivity. The principal indices are listed lowest first, and the birefringence is their spread.", "Tensors have x along a and y in the plane of a and b, and a Born tensor is that of the atom at its site's listed position, with a row for each direction of the field.", "The listed frequencies are harmonic, at Γ and transverse, with each degenerate set given once. Stability away from Γ wasn't calculated.", "The static permittivity is for a cell that keeps its shape, so it leaves out any part from a piezoelectric strain.", "The remaining notes are on the crystal's structure and ground state.", "With spin–orbit coupling a gap in r²SCAN+rVV10 is usually too narrow, so it needn't be nearer the real one than the gap without."], "caution": "Some of these results are doubtful; see the notes after them.", "values": {"static_permittivity": 12.7, "electronic_permittivity": 10.9, "ionic_permittivity": 1.82, "refractive_index": 3.3, "principal_refractive_indices": [3.217, 3.341, 3.341], "birefringence": 0.124, "reflectance_below_the_gap": 0.286, "electronic_polarisability_Å3_per_formula_unit": 15.0, "static_permittivity_tensor": [[13.7, 0, 0], [0, 13.7, 0], [0, 0, 10.7]], "electronic_permittivity_tensor": [[11.2, 0, 0], [0, 11.2, 0], [0, 0, 10.3]], "born_charges_e": [{"site": "Hg", "mean": 0.13, "tensor": [[0.14, 0, 0], [0, 0.14, 0], [0, 0, 0.11]]}, {"site": "Ge", "mean": 1.83, "tensor": [[2.21, 0, 0], [0, 2.21, 0], [0, 0, 1.07]]}, {"site": "Se", "mean": -1.96, "tensor": [[-2.35, 0, 0], [0, -2.35, 0], [0, 0, -1.19]]}], "infrared_active_frequencies_cm-1": [23, 47, 185, 272], "permittivity_that_each_adds": [0.1, 0.02, 1.61, 0.09], "other_optical_frequencies_cm-1": [], "highest_polar_longitudinal_frequency_cm-1": 276}, "structure": {"cell": {"a": 3.623, "c": 7.21}, "sites": [["Hg", "1a", 0, 0, 0], ["Ge", "1b", "1/3", "2/3", 0.3781], ["Se", "1c", "2/3", "1/3", 0.5767]], "relaxed_in": "r²SCAN+rVV10", "starting_structure": "a calculated one from the Alexandria database"}, "ground_state": {"method": "r²SCAN+rVV10", "program": "dft", "energy_above_hull_meV_per_atom": 97, "magnetic_order": "none"}, "notes_on_the_results": {"notes": ["The least direct gap is only 1.18 eV in r²SCAN+rVV10, whose gaps are usually too narrow, so the electronic permittivity and the figures that grow with it may be too large. In our tests r²SCAN's ε∞ was 7% above measurement in GaAs, but 29% in Cu₂O, whose band edge has d states.", "Of the 1.82 that the ions add to the mean permittivity, 1.61 comes from the vibration at 185 cm⁻¹ (kinetic energy 51% Ge and 49% Se). The lowest vibration that adds 0.1 or more is at 23 cm⁻¹ (43% Hg, 29% Se and 28% Ge), and adds 0.10. The polar vibrations' mean frequency, weighted by what each adds and taken over inverse squares, is 85 cm⁻¹.", "The lowest optical vibration's kinetic energy is 43% Hg, 29% Se and 28% Ge, and the highest one's 53% Ge and 47% Se.", "Spin–orbit coupling more than halves the gap in r²SCAN+rVV10, so these values, which leave it out, may be far off.", "With so narrow a gap the electronic permittivity can be far off.", "The remaining notes are on the crystal's structure and ground state.", "Another structure of this formula, one from Alexandria in space group P2_1/m, lies 25 meV per atom below the crystal.", "In r²SCAN+rVV10, a gap as narrow as this crystal's is often half the real one, or less."]}, "run_times": {"this_property": ["r²SCAN+rVV10 finite-difference Γ-point phonons with their ground state (3 atoms, 375 k-points): 17 s on 16 vCPUs (AMD EPYC).", "r²SCAN DFPT permittivity and Born charges with their ground state (3 atoms, 375 k-points, further k-points of its own for the field's response): 41 s on 4 vCPUs (AMD EPYC).", "Together these used 7.3 vCPU-minutes."]}}